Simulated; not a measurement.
{"formula": "CdFe2O4", "space_group": "Fd-3m", "property": "relaxed structure and ground state", "method": {"name": "vdW-DF3-opt2", "program": "VASP 6.6.1", "in_general": "The crystal is relaxed with density functional theory in VASP, a plane-wave PAW code, using vdW-DF3-opt2, a nonlocal van der Waals functional, with spin. DFT starts from a learned potential's guess (PET-MAD or PET-OMat) where that lies near the starting structure, and from the starting structure too where the guess goes far. A few collinear magnetic orders are tried wherever a moment survives, and the relaxation keeps the starting symmetry unless such an order lowers it. All this is at 0 K, for perfectly ordered crystals, without zero-point energy, spin–orbit coupling or a Hubbard U. VASP gives the energies, forces and stresses, and our own optimiser moves the atoms and the cell, with the stress corrected for the finite cutoff.", "caveats": ["This functional's exchange is a GGA's, which makes a magnetic insulator's gap far too narrow, or closes it. In our test rev-vdW-DF2 gave NiCl₂ 1.0 eV, where HSE06 gave 4.2."]}, "notes": ["This functional's exchange is a GGA's, which makes a magnetic insulator's gap far too narrow, or closes it. In our test rev-vdW-DF2 gave NiCl₂ 1.0 eV, where HSE06 gave 4.2."], "values": {"volume_Å3_per_atom": 11.75, "density_g_per_cm3": 5.82, "formation_energy_eV_per_atom": -1.291, "band_gap_eV": 0.38, "least_direct_gap_eV": 0.45, "magnetic_order": "antiferromagnetic", "net_spin_moment_μB_per_formula_unit": 0.0, "largest_atomic_spin_moment_μB": 3.54}, "structure": {"origin_choice": 2, "cell": {"a": 8.697}, "sites": [["Cd", "8a", 0.125, 0.125, 0.125], ["Fe", "16d", 0.5, 0.5, 0.5], ["O", "32e", 0.268, 0.268, 0.268]], "relaxed_in": "vdW-DF3-opt2", "starting_structure": "a calculated one from the Materials Project", "before_relaxation": {"space_group": "Fd-3m", "origin_choice": 2, "cell": {"a": 8.736}, "sites": [["Cd", "8a", 0.125, 0.125, 0.125], ["Fe", "16d", 0.5, 0.5, 0.5], ["O", "32e", 0.2672, 0.2672, 0.2672]]}}, "notes_on_the_results": {"notes": ["Relaxed CdFe₂O₄: space group Fd-3m, 14 atoms in the primitive cell, 11.75 Å³ per atom, 5.82 g/cm³", "Neighbours: Cd has 4 O at 2.15 Å [CdO₄ tetrahedron]. Fe has 6 O at 2.03 Å [FeO₆ octahedron, angles 81 to 99°]. O has 3 Fe at 2.03 Å and 1 Cd at 2.15 Å. The shortest Fe–Fe distance is 3.07 Å, Cd–Fe 3.61 Å and Cd–Cd 3.77 Å.", "Formation energy: −1.291 eV per atom, from hcp Cd (space group P6_3/mmc), ferromagnetic bcc Fe (space group Im-3m) and O₂ molecules.", "Magnetism: antiferromagnetic, with no net moment. Spins are opposed in 2/3 of the Fe–Fe pairs at 3.07 Å. The spins form (210) layers 1.0 Å apart, two up and two down. The moments within atomic spheres, whose radii are about 0.4 of each atom's shortest bond and so grow with it, are Fe ±3.54, O ±0.07 μB.", "This is the lowest state found from 14 collinear starts. On the structure relaxed from parallel spins, rougher runs with fewer k-points give the states these energies in meV per Fe, by the share of Fe–Fe pairs that are opposed: this order (2/3 at 3.08 Å and 1/3 at 5.34 Å), −173; 2/3 at 3.08 Å and 2/3 at 5.34 Å, −157; half at 3.08 Å and half at 5.34 Å, −115; 1/3 at 3.08 Å and 2/3 at 5.34 Å, −108; parallel, 0. With each relaxed and with the full k-points, this state lies 181 meV per Fe below parallel spins. The list leaves out the state without moments, which lies at +393. In the list, the states at −115, −108 and 0 are metals.", "This order strains the crystal by up to 1.2% and shifts atoms by up to 0.02 Å, which is averaged out in the structure above. Before that averaging, Fe has 6 O (4 at 2.02 and 2 at 2.05 Å).", "Band gap (vdW-DF3-opt2): 0.38 eV, indirect. The least direct gap is 0.45 eV. That is in the zone of the magnetic cell, which is twice as large as the crystal's primitive cell and folds its bands."]}, "run_times": {"this_calculation": ["VASP, vdW-DF3-opt2 single point, 16 runs (14 atoms): from 46 s (3×3×3 k-mesh, spin-polarised, light settings) to 8.7 min (108 k-points, spin-polarised, light settings) on 16 vCPUs, summing to 43 min.", "VASP, vdW-DF3-opt2 single point, 5 runs (28 atoms, spin-polarised): from 3.3 min (64 k-points) to 5.1 min (54 k-points, light settings) on 32 vCPUs, summing to 20 min.", "The learned potential PET-OMat, finite-difference Hessian to precondition DFT's relaxation, 4 runs: from 6 s (14 atoms) to 11 s (28 atoms) on 4 vCPUs (AMD EPYC), summing to 35 s.", "VASP, vdW-DF3-opt2 relaxation, 3 runs (14 atoms, 5×5×5 k-mesh): from 4.5 min (5 steps) to 17 min (spin-polarised, 5 steps) on 16 vCPUs (AMD EPYC), summing to 27 min.", "VASP, vdW-DF3-opt2 relaxation (28 atoms, 36 k-points, spin-polarised, 4 steps): 11 min on 32 vCPUs (Intel Xeon).", "VASP, vdW-DF3-opt2 single point with band energies (28 atoms, 64 k-points, bands at 85 k-points, spin-polarised): 27 min on 32 vCPUs (Intel Xeon).", "Together these used 50 vCPU-hours."]}}